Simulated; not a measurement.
{"formula": "CaZnBr4", "space_group": "Cmcm", "property": "band gap", "method": {"name": "HSE06, without phonons or spin–orbit coupling, but for the values that name the coupling", "program": "dft"}, "structure": {"cell": {"a": 7.749, "b": 10.936, "c": 8.608}, "sites": [["Ca", "4a", 0, 0, 0], ["Zn", "4c", 0, 0.3543, 0.25], ["Br", "8f", 0, 0.2607, 0.0036], ["Br", "8g", 0.2473, 0.5007, 0.25]], "relaxed_in": "r²SCAN+rVV10", "starting_structure": "a calculated one from the Alexandria database"}, "values": {"band_gap_eV": 4.61, "gap_type": "direct", "valence_top_at": "Γ", "conduction_bottom_at": "Γ", "least_direct_gap_eV": 4.61, "band_gap_with_spin_orbit_eV": 4.53}, "ground_state": {"method": "r²SCAN+rVV10", "program": "dft", "energy_above_hull_meV_per_atom": 33, "band_gap_eV": 3.87, "magnetic_order": "none"}, "notes_on_the_results": {"notes": ["The gap with spin–orbit coupling is HSE06's, less the 0.08 eV that the coupling takes from the gap in r²SCAN on this structure."], "on_the_method": {"known_error": "In our tests on ten ionic halides to which it gave 4 to 6 eV, HSE06 was 1.1 to 2.6 eV narrower than the measured band gap."}}, "run_times": {"this_property": ["HSE06 single point with band energies (12 atoms, 3×3×3 k-mesh, bands at 4 k-points): 23 s on 16 vCPUs (Intel Xeon).", "r²SCAN single point, 2 runs (12 atoms): 9 s (32 k-points) and 17 s (128 k-points) on 4 vCPUs (Intel Xeon).", "r²SCAN single point with band energies (12 atoms, 32 k-points, bands at 54 k-points): 10 s on 16 vCPUs (Intel Xeon).", "r²SCAN single point with band energies (12 atoms, 32 k-points, bands at 4 k-points): 12 s on 4 vCPUs (Intel Xeon).", "r²SCAN+SOC single point with band energies (12 atoms, 32 k-points, with a search for the band edges over many further k-points): 17 s on 16 vCPUs (Intel Xeon).", "Together these used 16 vCPU-minutes.", "Of these, the runs added for a study of the band edges with spin–orbit coupling (methods run: r²SCAN, r²SCAN+SOC) used 9.7 vCPU-minutes.", "A calculation may also rest on runs that weren't added for it."]}}